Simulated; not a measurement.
{"formula": "Cu3Fe4V6O24", "space_group": "P1", "property": "surface energy and band edges", "of": {"face": "(0 1 1)", "terminations": ["FeO, with O at 0.11 Å, 2 O at 0.22 Å, O at 0.35 Å, O at 0.60 Å, O at 0.74 Å, V (out of VO) at 0.90 Å and FeVO at 1.15 Å beneath it as cut", "O (out of VO), with O at 1.16 Å beneath it as cut"]}, "method": {"name": "r²SCAN+U (U = 2.5 eV on Fe and 1 eV on V) on a slab", "program": "dft"}, "notes": ["The cut isn't flat, but goes round some atoms.", "The cut breaks 6.4 Fe–O (2.00 to 2.13 Å) and 4.3 Cu–O (1.87 to 2.20 Å) bonds per nm², for the two new faces together.", "The slab's two sides differ, so its energy and stress are their means, and any pair of numbers is in the order of the terminations.", "With a U, the d or f electrons at a face may have several states, and no other was sought.", "The slab is bare and stoichiometric. A learned potential (PET-OMat) chose its cut.", "The remaining notes are on the crystal's structure and ground state.", "r²SCAN+U can choose the wrong magnetic order, or give one to a crystal that really has none."], "caution": "Some of these results are doubtful; see the notes after them.", "values": {"mean_surface_energy_J_per_m2": null, "ionisation_energy_eV": null, "electron_affinity_eV": null}, "structure": {"cell": {"a": 6.576, "b": 8.023, "c": 9.761, "alpha": 106.26, "beta": 103.54, "gamma": 102.26}, "sites": [["Cu", "1a", 0, 0, 0], ["Cu", "1a", 0.272, 0.7817, 0.2792], ["Cu", "1a", 0.7189, 0.2016, 0.7041], ["Fe", "1a", 0.048, 0.7075, 0.5144], ["Fe", "1a", 0.3857, 0.4454, 0.1114], ["Fe", "1a", 0.6251, 0.5515, 0.8929], ["Fe", "1a", 0.9627, 0.2984, 0.4951], ["V", "1a", 0.114, 0.6066, 0.8424], ["V", "1a", 0.2241, 0.156, 0.7733], ["V", "1a", 0.4193, 0.2362, 0.3856], ["V", "1a", 0.5957, 0.7736, 0.6282], ["V", "1a", 0.7835, 0.8464, 0.2328], ["V", "1a", 0.8958, 0.3962, 0.1679], ["O", "1a", 0.0066, 0.2111, 0.671], ["O", "1a", 0.0801, 0.5614, 0.6517], ["O", "1a", 0.1338, 0.5212, 0.1556], ["O", "1a", 0.1364, 0.8225, 0.9278], ["O", "1a", 0.1861, 0.9394, 0.6891], ["O", "1a", 0.211, 0.1916, 0.9577], ["O", "1a", 0.242, 0.2882, 0.478], ["O", "1a", 0.3189, 0.0168, 0.2723], ["O", "1a", 0.3354, 0.537, 0.9272], ["O", "1a", 0.3476, 0.742, 0.4977], ["O", "1a", 0.4475, 0.3633, 0.2733], ["O", "1a", 0.4787, 0.2689, 0.7698], ["O", "1a", 0.5281, 0.7287, 0.2298], ["O", "1a", 0.568, 0.6356, 0.7322], ["O", "1a", 0.6685, 0.2757, 0.5219], ["O", "1a", 0.6743, 0.4592, 0.0767], ["O", "1a", 0.7062, 0.9897, 0.7546], ["O", "1a", 0.7697, 0.7263, 0.5302], ["O", "1a", 0.7961, 0.8114, 0.0486], ["O", "1a", 0.8229, 0.0627, 0.3232], ["O", "1a", 0.8771, 0.1816, 0.0857], ["O", "1a", 0.8824, 0.4814, 0.8576], ["O", "1a", 0.9266, 0.4431, 0.3578], ["O", "1a", 0.9977, 0.7821, 0.3294]], "relaxed_in": "r²SCAN+U (U = 2.5 eV on Fe and 1 eV on V)", "starting_structure": "a measured one from the Crystallography Open Database", "slab": {"atoms": 185, "thickness_A": 24.5, "surface_cell": {"a": 6.58, "b": 14.27, "gamma": 87.7}}}, "ground_state": {"method": "r²SCAN+U", "program": "dft", "energy_above_hull_meV_per_atom": 0, "magnetic_order": "ferrimagnetic", "kind_of_order_is_decided_in_this_method": false}, "notes_on_the_results": {"notes": ["As cut, the slab has an electric field inside, from a polar cut or from charge that passes between its sides, and it wasn't relaxed. Another termination of this face needn't have one. Such a field tilts a slab's levels, and makes its energy depend on its thickness. So its figures are unreliable, and none is given as a value.", "The remaining notes are on the crystal's structure and ground state.", "The crystal's relaxation began in space group P-1 with 37 atoms in the primitive cell, and didn't keep that symmetry.", "The magnetic order is undecided, since the lowest states are too close to rank with confidence.", "The gap depends on the order: in r²SCAN+U and on the same k-points, another state, with opposed spins and no net moment, has a gap that is 0.15 eV narrower.", "The crystal has moments on Cu, which has no U, and in our tests on such compounds the gap in r²SCAN+U was typically a third of HSE06's."], "on_the_method": {"known_error": "None applies, since it gives no value."}}, "run_times": {"this_property": ["The learned potential PET-OMat, first guess at the structure, which DFT may not use (37 atoms): 19 s on 4 vCPUs (Intel Xeon).", "The learned potential PET-OMat, screening and relaxations of candidate slabs, 8 runs: from 9 s (at most 96 atoms) to 13 min (at most 200 atoms, 9 faces) on 16 vCPUs (AMD EPYC), summing to 37 min.", "r²SCAN+U single point, 22 runs (spin-polarised): from 46 s (37 atoms, 32 k-points) to 16 min (185 atoms, 8 k-points, cell with vacuum) on 16 vCPUs (AMD EPYC), summing to 2.0 h.", "r²SCAN+U single point, 4 runs (spin-polarised, cell with vacuum): from 9.0 min (111 atoms, 63 k-points) to 56 min (222 atoms, 27 k-points) on 32 vCPUs, summing to 1.7 h.", "r²SCAN+U relaxation in a fixed cell, 4 runs (spin-polarised, cell with vacuum): from 2.4 min (74 atoms, 6 k-points, 5 steps) to 4.5 min (74 atoms, 24 k-points, 3 steps) on 16 vCPUs (AMD EPYC), summing to 14 min.", "r²SCAN+U relaxation in a fixed cell (111 atoms, 24 k-points, spin-polarised, cell with vacuum, 10 steps): 15 min on 32 vCPUs (AMD EPYC).", "r²SCAN+U single point with band energies, 2 runs (spin-polarised): 33 s (37 atoms, 20 k-points, bands at 1 k-point) and 7.3 min (111 atoms, 15 k-points, bands at 17 k-points, cell with vacuum) on 16 vCPUs (AMD EPYC).", "r²SCAN+U single point with band energies (111 atoms, 54 k-points, bands at 17 k-points, spin-polarised, cell with vacuum): 14 min on 32 vCPUs (AMD EPYC).", "HSE06 single point with band energies (37 atoms, 20 k-points, bands at 2 k-points, spin-polarised): 1.8 min on 32 vCPUs (AMD EPYC).", "HSE06 single point (74 atoms, 6 k-points, spin-polarised, cell with vacuum): 8.0 min on 16 vCPUs (AMD EPYC).", "HSE06 single point (74 atoms, 8 k-points, spin-polarised, cell with vacuum): 9.1 min on 32 vCPUs (AMD EPYC).", "Together these used 126 vCPU-hours.", "These runs were for 7 cuts of its faces together."]}}